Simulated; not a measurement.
{"formula": "Y2Pt2Sn", "space_group": "Cmmm", "property": "plasma frequency and Fermi velocity", "method": {"name": "r²SCAN", "program": "The DFT code and BoltzTraP2 26.3.1", "known_error": "In our tests on 28 metals, its plasma frequencies missed the measured ones by 13% in the median and were mostly too high, most of all in the magnets Fe and FeSn, at 1.7 and 2.6 times the measured."}, "notes": ["BoltzTraP2 interpolated the bands from 791 irreducible k-points. The sums over the Fermi surface are at 300 K, without spin–orbit coupling. The plasma frequency is Drude's, unscreened. All electrons are taken to have one mean free path λ, which isn't calculated. Correlations that make electrons heavier are left out."], "structure": {"cell": {"a": 4.275, "b": 14.495, "c": 3.634}, "sites": [["Y", "4i", 0, 0.1354, 0], ["Pt", "4j", 0, 0.3115, 0.5], ["Sn", "2c", 0.5, 0, 0.5]], "relaxed_in": "r²SCAN", "starting_structure": "a calculated one from the Alexandria database"}, "values": {"plasma_frequency_eV": 4.7, "rms_fermi_velocity_1e5_m_per_s": 6.21, "resistivity_times_mean_free_path_1e-16_ohm_m2": 14.7, "lowest_plasma_frequency_eV": 3.77, "highest_plasma_frequency_eV": 5.14, "resistivity_times_mean_free_path_along_best_axis_1e-16_ohm_m2": 12.6, "resistivity_times_mean_free_path_along_worst_axis_1e-16_ohm_m2": 19.5}, "ground_state": {"method": "r²SCAN", "program": "dft", "energy_above_hull_meV_per_atom": 72, "magnetic_order": "none"}, "notes_on_the_results": {"notes": ["The plasma frequency is 5.14 eV along a, 5.07 along c and 3.77 along b, with a root mean square of 4.70. On their own k-mesh, these sums have 0.49 states per eV and atom at the Fermi level.", "The resistivity times λ is 12.6 × 10⁻¹⁶ Ω m² along a, 13.6 along c and 19.5 along b, with a harmonic mean of 14.7."]}, "run_times": {"this_property": ["r²SCAN single point with band energies, 4 runs (5 atoms, 384 k-points): from 20 s (bands at 320 k-points) to 38 s (bands at 312 k-points) on 4 vCPUs, summing to 1.9 min.", "r²SCAN single point with band energies (5 atoms, 384 k-points, bands at 791 k-points): 6 s on 16 vCPUs (AMD EPYC).", "BoltzTraP2, band interpolation and Boltzmann transport, 3 runs (5 atoms, 5 bands): from 6 s (132 irreducible k-points) to 8 s (791 irreducible k-points) on 4 vCPUs (AMD EPYC), summing to 20 s.", "Together these used 10 vCPU-minutes."]}}